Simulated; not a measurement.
{"formula": "CuPtSbS3", "space_group": "P2_12_12_1", "property": "orbital make-up of the electronic states", "method": {"name": "r²SCAN, with Löwdin's projections of the states", "program": "our DFT code", "known_error": "In our tests on 61 crystals, our DFT code and VASP agreed within 0.05 eV on a centre and 1 point on a share nine times in ten, but another choice of orbitals often changes a share by 10 to 60% of itself, and typically moves a centre by 0.1 eV, or by 0.3 for an early metal's d and 0.7 for a metal's p."}, "notes": ["Our DFT code projects the states on free atoms' orbitals, made orthogonal by Löwdin's method, and our own script averages over energy, so counts and shares are approximate.", "A shell's centre is the mean energy of the middle 80% of its filled states, over all its element's atoms, and its marks are the means around their 10% and 90% points. Its count includes its share of the bonds, so a formally empty shell has one too.", "Energies are from the valence-band top, and states are counted down to −12 eV, or −17 for Sb 5s, Sb 5p and S 3p. A shell may have gaps between its marks, so its centre is a mean and needn't be a level. Weight in a distant band can pull a mark far out, and the centre too.", "The shares of the highest filled and the lowest empty state are means over any states that are degenerate with them. Those within 0.3 eV can differ, since a flatter band nearby can outweigh that state.", "The rest of the states lies in shells that aren't named, such as most elements' outer s, or in no orbital, as between the atoms. Most metals' empty p shells aren't projected on, so their neighbours' counts and shares take in part of that weight.", "These states are calculated without spin–orbit coupling, which would split Pt 5d and Sb 5p.", "The remaining notes are on the crystal's structure and ground state.", "r²SCAN puts Cu's and Ag's filled d levels too high, so such a compound's gap is typically 0.6 to 1.1 eV too narrow, and can close."], "structure": {"cell": {"a": 4.917, "b": 7.646, "c": 12.597}, "sites": [["Cu", "4a", 0.024, 0.1185, 0.4392], ["Pt", "4a", 0.0076, 0.6321, 0.7491], ["Sb", "4a", 0.0691, 0.124, 0.1316], ["S", "4a", 0.2337, 0.1302, 0.9131], ["S", "4a", 0.2374, 0.6304, 0.9131], ["S", "4a", 0.2445, 0.3797, 0.7054]], "relaxed_in": "r²SCAN", "starting_structure": "a calculated one from the Open Quantum Materials Database"}, "values": {"filled_shells": {"Cu 3d": {"electrons_per_atom": 9.7, "centre_eV": -2.05, "lower_mark_eV": -4.0, "upper_mark_eV": -0.7}, "Pt 5d": {"electrons_per_atom": 8.6, "centre_eV": -3.43, "lower_mark_eV": -6.1, "upper_mark_eV": -1.5}, "Sb 5s": {"electrons_per_atom": 1.9, "centre_eV": -8.76, "lower_mark_eV": -13.1, "upper_mark_eV": -2.3}, "Sb 5p": {"electrons_per_atom": 2.5, "centre_eV": null, "lower_mark_eV": null, "upper_mark_eV": -1.1}, "S 3p": {"electrons_per_atom": 4.6, "centre_eV": -4.13, "lower_mark_eV": -6.8, "upper_mark_eV": -0.9}}, "shares_within_0.3_eV_of_the_valence_band_top_percent": {"S 3p": 43, "Cu 3d": 32, "Pt 5d": 13, "Sb 5p": 5, "Sb 5s": 3, "the rest": 5}, "shares_within_0.3_eV_of_the_conduction_band_bottom_percent": {"Sb 5p": 38, "S 3p": 26, "Pt 5d": 13, "Cu 3d": 5, "Sb 5s": 1, "the rest": 17}, "shares_of_the_highest_filled_state_percent": {"S 3p": 36, "Pt 5d": 22, "Cu 3d": 21, "Sb 5p": 11, "Sb 5s": 5, "the rest": 6}, "shares_of_the_lowest_empty_state_percent": {"Sb 5p": 41, "S 3p": 18, "Pt 5d": 13, "Cu 3d": 6, "Sb 5s": 1, "the rest": 21}}, "ground_state": {"method": "r²SCAN", "program": "our DFT code", "energy_above_hull_meV_per_atom": 0, "magnetic_order": "none"}, "notes_on_the_results": {"notes": ["Part of Sb 5p lies far down, among the s bands, which pull its lower mark down to −11.1 eV, and can pull its centre too, which comes out at −4.45 eV, so neither is given as a value."]}, "run_times": {"this_property": ["Our DFT code, r²SCAN single point with density of states (24 atoms, 72 k-points, 440-point k-mesh for the density of states): 2.1 min on 16 vCPUs (AMD EPYC)."]}}